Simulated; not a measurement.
{"formula": "BaSrAuGe3", "space_group": "Fmmm", "property": "Bader charges", "method": {"name": "r²SCAN, with Bader's analysis of the density", "program": "our DFT code", "known_error": "In our tests on over 100 crystals, our DFT code's and VASP's mean charges of an element differed by 0.01 e in the median, and by about 0.3 e at most, in perchlorates, where our DFT code's match a calculation with all the electrons."}, "notes": ["A Bader charge is not an oxidation state: in a salt it's usually smaller, and in an alloy it also counts how the atoms share the space.", "Our own script averages the atoms' charges, and gives any maximum of the density on a bond between two like atoms of a non-metal or metalloid to those atoms.", "Electrons between the atoms, as in an electride, count as an atom's unless the density has a maximum there.", "The values leave out spin–orbit coupling."], "values": {"mean_charges_e": {"Ba": 1.25, "Sr": 1.45, "Au": -1.0, "Ge": -0.57}, "mean_basin_volumes_Å3": {"Ba": 27.1, "Sr": 20.8, "Au": 30.9, "Ge": 26.8}}, "structure": {"cell": {"a": 8.753, "b": 9.65, "c": 15.089}, "sites": [["Ba", "8h", 0, 0.2479, 0], ["Sr", "8f", 0.25, 0.25, 0.25], ["Au", "8i", 0, 0, 0.3313], ["Ge", "8i", 0, 0, 0.1655], ["Ge", "16n", 0.2487, 0, 0.0838]], "relaxed_in": "r²SCAN", "starting_structure": "a calculated one from the Open Quantum Materials Database"}, "ground_state": {"method": "r²SCAN", "program": "our DFT code", "energy_above_hull_meV_per_atom": 3, "magnetic_order": "none"}, "run_times": {"this_property": ["Our DFT code, r²SCAN single point with Bader charges (12 atoms, 288 k-points): 15 s on 16 vCPUs (AMD EPYC)."]}}